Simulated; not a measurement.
{"formula": "Mn2FeN2", "space_group": "I4/mmm", "property": "Bader charges", "method": {"name": "r²SCAN, with Bader's analysis of the density", "program": "our DFT code", "known_error": "In our tests on over 100 crystals, our DFT code's and VASP's mean charges of an element differed by 0.01 e in the median, and by about 0.3 e at most, in perchlorates, where our DFT code's match a calculation with all the electrons."}, "notes": ["A Bader charge is not an oxidation state: in a salt it's usually smaller, and in an alloy it also counts how the atoms share the space.", "Our own script averages the atoms' charges, and gives any maximum of the density on a bond between two like atoms of a non-metal or metalloid to those atoms.", "Electrons between the atoms, as in an electride, count as an atom's unless the density has a maximum there.", "The remaining notes are on the crystal's structure and ground state.", "r²SCAN can give a metal moments that are too large, or that the real one lacks, and can choose the wrong order.", "r²SCAN's large moments on Mn made several metals' volumes over 5% too large in our tests.", "r²SCAN puts the magnetic metals Cr, Fe and Co too low in energy beside many of their compounds, so this crystal's energy above the hull may be too high."], "caution": "The crystal's structure or ground state is in some doubt; see the notes after the results.", "structure": {"cell": {"a": 2.942, "c": 11.865}, "sites": [["Mn", "4e", 0, 0, 0.3352], ["Fe", "2a", 0, 0, 0], ["N", "4e", 0, 0, 0.1586]], "relaxed_in": "r²SCAN", "starting_structure": "a calculated one from the Materials Project"}, "values": {"mean_charges_e": {"Mn": 1.32, "Fe": 0.54, "N": -1.58}, "mean_basin_volumes_Å3": {"Mn": 8.9, "Fe": 12.9, "N": 10.3}}, "ground_state": {"method": "r²SCAN", "program": "our DFT code", "energy_above_hull_meV_per_atom": 8, "magnetic_order": "antiferromagnetic"}, "notes_on_the_results": {"notes": ["The remaining notes are on the crystal's structure and ground state.", "The crystal's relaxation began in space group Pmmn with 10 atoms in the primitive cell, and ended within 0.03 Å of the higher symmetry of space group I4/mmm.", "Learned potentials relaxed some other structures of this formula and put them higher, and DFT didn't calculate them, so one may still be lower."]}, "run_times": {"this_property": ["Our DFT code, r²SCAN single point with Bader charges (10 atoms, 864 k-points, spin-polarised): 46 s on 4 vCPUs (AMD EPYC)."]}}